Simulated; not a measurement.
{"formula": "BaAg2In9", "space_group": "P6/mmm", "property": "relaxed structure and formation energy", "method": {"name": "r²SCAN", "program": "dft", "known_error": "On alloys and other crystals with few anions or none in our tests, it missed measured formation enthalpies by 0.05 eV per atom and volumes by 1.5% on average. Its competing phases and elements may have used any of our builds. Put on one zero, their energies agreed within 0.13 meV per atom in nine of ten, but about one magnetic run in fifty ended in another state."}, "notes": ["A learned potential took the relaxation's first steps, and DFT finished it. No distortion of lower symmetry was looked for, except any that an order of spins or orbitals brings, so the crystal may be unstable against one.", "The hull is built from a list of measured and predicted phases of these elements, in the same method. Most of those were relaxed by a learned potential and then loosely by DFT, which in a few left the potential's cell as it was.", "In our tests the cohesive energies of 22 transition metals missed by 0.4 eV per atom on average, and a compound carries its elements' errors in proportion.", "The states at the Fermi level are averaged over about 0.1 eV.", "A label such as In1 counts that element's sites, in the structure's order.", "The formation energy is relative to bcc Ba, fcc Ag and tetragonal In."], "structure": {"cell": {"a": 9.293, "c": 4.374}, "sites": [["Ba", "1a", 0, 0, 0], ["Ag", "2c", "1/3", "2/3", 0], ["In", "3f", 0.5, 0, 0], ["In", "6m", 0.201, 0.402, 0.5]], "relaxed_in": "r²SCAN", "before_relaxation": {"source": "a calculated one from the Alexandria database", "space_group": "P6/mmm", "cell": {"a": 9.468, "c": 4.346}, "sites": [["Ba", "1a", 0, 0, 0], ["Ag", "2c", "1/3", "2/3", 0], ["In", "3f", 0.5, 0, 0], ["In", "6m", 0.2005, 0.401, 0.5]]}}, "values": {"formation_energy_eV_per_atom": -0.134, "energy_above_hull_meV_per_atom": 117, "cohesive_energy_eV_per_atom": 2.58, "band_gap_eV": 0.0, "states_at_fermi_level_per_eV_per_atom": 0.48, "unenhanced_sommerfeld_coefficient_mJ_per_K2_per_mol_of_atoms": 1.13, "density_g_per_cm3": 7.04, "volume_Å3_per_atom": 27.26, "magnetic_order": "none", "dimensions_of_bonding": 3, "is_polar": false, "nearest_neighbours_Å": {"Ag–In": 2.68, "Ba–In": 3.9}, "neighbours": {"Ba": "12 In at 3.90 Å and 2 Ba at 4.37 Å", "Ag": "9 In (3 at 2.68 and 6 at 3.05 Å) [tricapped trigonal prism]", "In1": "2 Ag at 2.68 Å (180° apart) and 8 In at 3.29 Å", "In2": "2 Ag at 3.05 Å, 8 In (2 at 3.23, 4 at 3.29 and 2 at 3.69 Å) and 2 Ba at 3.90 Å"}, "lowest_mixture_of_other_formulas": [{"formula": "BaAgIn6", "space_group": "P4/mmm", "share_of_atoms": 0.667, "formation_energy_eV_per_atom": -0.352, "structure_is_from": "Alexandria"}, {"formula": "AgIn2", "space_group": "Fm-3m", "share_of_atoms": 0.25, "formation_energy_eV_per_atom": -0.066, "structure_is_by_analogy": true}, {"formula": "In", "share_of_atoms": 0.083}], "energy_above_that_mixture_meV_per_atom": 117}, "notes_on_the_results": {"notes": ["Another structure of this formula, one from Alexandria in space group I4_1/amd, lies 43 meV per atom below the crystal. That structure has a formation energy of −0.177 eV per atom and 26.0 Å³ per atom, and is listed with 24 atoms in its primitive cell. On its own mesh of k-points, that structure's gap is zero in r²SCAN.", "The AgIn₂ in the mixture lies 19 meV per atom below a measured form, which is in space group I4/mcm (COD 1509415).", "No moments survive from a start with parallel spins."]}, "run_times": {"relaxation_and_ground_state": ["The learned potential PET-MAD, first guess at the structure, which DFT may not use (12 atoms): 12 s on 4 vCPUs (Intel Xeon).", "r²SCAN single point, 4 runs (12 atoms): from 18 s (128 k-points, light settings) to 36 s (297 k-points) on 4 vCPUs (Intel Xeon), summing to 2.0 min.", "r²SCAN relaxation, 2 runs (12 atoms): 8 s (144 k-points, 4 steps) and 16 s (297 k-points, 5 steps) on 16 vCPUs (Intel Xeon).", "r²SCAN single point with band energies (12 atoms, 225 k-points, bands at 88 k-points): 14 s on 16 vCPUs (Intel Xeon).", "Together these used 19 vCPU-minutes."]}}